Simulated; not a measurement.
{"formula": "Pb2ZrTiO6", "space_group": "P4mm", "property": "band gap", "method": {"name": "HSE06, without phonons or spin–orbit coupling, but for the values that name the coupling", "program": "dft", "known_error": "In our tests on 25 oxides of early transition metals to which it gave 2 to 4 eV, HSE06 missed the measured gap, mostly an edge of absorption, by 0.4 eV on average, and was usually too wide."}, "notes": ["The change that spin–orbit coupling makes to the gap is from HSE06 made self-consistent with it."], "values": {"band_gap_eV": 3.01, "gap_type": "indirect", "valence_top_at": "X", "conduction_bottom_at": "Z", "least_direct_gap_eV": 3.55, "least_direct_gap_at": "Γ", "band_gap_with_spin_orbit_eV": 2.99, "least_direct_gap_with_spin_orbit_eV": 3.53}, "structure": {"cell": {"a": 3.999, "c": 8.565}, "sites": [["Pb", "1a", 0, 0, 0], ["Pb", "1a", 0, 0, 0.4698], ["Zr", "1b", 0.5, 0.5, 0.711], ["Ti", "1b", 0.5, 0.5, 0.2056], ["O", "1b", 0.5, 0.5, 0.4109], ["O", "1b", 0.5, 0.5, 0.9393], ["O", "2c", 0.5, 0, 0.1733], ["O", "2c", 0.5, 0, 0.6519]], "relaxed_in": "r²SCAN", "starting_structure": "a calculated one from the Materials Project"}, "ground_state": {"method": "r²SCAN", "program": "dft", "energy_above_hull_meV_per_atom": 37, "band_gap_eV": 2.09, "band_gap_with_spin_orbit_eV": 2.07, "magnetic_order": "none"}, "notes_on_the_results": {"notes": ["The remaining notes are on the crystal's structure and ground state.", "Another structure of this formula, one from the Materials Project in space group P4mm too but with its atoms arranged differently, lies 16 meV per atom below the crystal."]}, "run_times": {"this_property": ["HSE06 single point with band energies, 2 runs (10 atoms): 10 s (36 k-points, bands at 2 k-points) and 16 s (64 k-points, bands at 1 k-point) on 16 vCPUs (AMD EPYC).", "HSE06+SOC single point with band energies (10 atoms, 36 k-points, bands at 2 k-points): 59 s on 16 vCPUs (AMD EPYC).", "Together these used 23 vCPU-minutes."]}}